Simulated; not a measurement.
{"formula": "TiO2", "space_group": "Pnma", "property": "band gap", "method": {"name": "HSE06, without phonons or spin–orbit coupling, but for the values that name the coupling", "program": "dft"}, "notes": ["HSE06's band edges were sought on its k-mesh, at points where the ground state's bands lie at or near their edges, and where its own levels pointed to a narrower gap. So a place that symmetry doesn't fix is usually taken from those bands, and is only rough.", "Coordinates of k are in the reciprocal axes of the conventional cell.", "The remaining notes are on the crystal's structure and ground state.", "A crystal with this formula and space group has been made, but this one began from another, predicted structure, and needn't have the same arrangement of atoms."], "caution": "The crystal's structure or ground state is in some doubt; see the notes after the results.", "structure": {"cell": {"a": 5.857, "b": 3.723, "c": 9.036}, "sites": [["Ti", "4c", 0.0061, 0.25, 0.1356], ["O", "4c", 0.5359, 0.25, 0.5829], ["O", "4c", 0.2736, 0.25, 0.2265]], "relaxed_in": "r²SCAN", "starting_structure": "a calculated one from the Open Quantum Materials Database"}, "values": {"band_gap_eV": 4.77, "gap_type": "indirect", "valence_top_at": "near k = (0, 0.33, 0)", "conduction_bottom_at": "Γ", "least_direct_gap_eV": 4.96, "least_direct_gap_at": "Γ", "band_gap_with_spin_orbit_eV": 4.77}, "measured": ["Measured on TiO2 (anatase, I41/amd): band gap 3.2 eV (bulk).", "Measured on TiO2 (phase not stated): band gap 3.0 eV (298 K).", "Measured on TiO2 (phase not stated): band gap 3.03 eV (0 K).", "Measured on TiO2 (anatase, I41/amd): smallest direct gap 3.5 eV."], "ground_state": {"method": "r²SCAN", "program": "dft", "energy_above_hull_meV_per_atom": 67, "band_gap_eV": 3.56, "magnetic_order": "none"}, "notes_on_the_results": {"notes": ["Spin–orbit coupling doesn't change the gap in r²SCAN on this structure, and so is taken not to change HSE06's.", "The remaining notes are on the crystal's structure and ground state.", "The crystal's relaxation moved far from the starting structure.", "The crystal lies 67 meV per atom above another structure of this formula, a measured one (COD 7206075) in space group I4_1/amd."], "on_the_method": {"known_error": "In our tests on 35 oxides of early transition metals to which it gave over 4 eV, HSE06's gap was always wider than the measured one, mostly an edge of absorption, by 1.0 eV on average."}}, "run_times": {"this_property": ["HSE06 single point with band energies (12 atoms, 30 k-points, bands at 10 k-points): 12 s on 16 vCPUs (AMD EPYC).", "r²SCAN+SOC single point with band energies (12 atoms, 48 k-points, with a search for the band edges over many further k-points): 9 s on 16 vCPUs (AMD EPYC).", "Together these used 5.6 vCPU-minutes.", "Of these, the runs added for a study of the band edges with spin–orbit coupling (methods run: r²SCAN+SOC) used 2.4 vCPU-minutes.", "A calculation may also rest on runs that weren't added for it."]}}